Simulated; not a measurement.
{"formula": "UIrGa5", "space_group": "P4/mmm", "property": "altermagnetism and spin splitting", "method": {"name": "r²SCAN", "program": "dft", "known_error": "Its classing of a given order agreed with a second analysis for all 137 antiferromagnets in our tests, so it is as sure as the calculated order and structure."}, "notes": ["These values belong to the calculated collinear order, which may well not be the real one, and another order would have others.", "In the calculated order, spins are opposed in all of the U–U pairs at 4.32 Å and in none at 6.11 Å. The real crystal's pattern can be another.", "The values leave out spin–orbit coupling.", "The remaining notes are on the crystal's structure and ground state.", "A partly filled 5f shell has several states in r²SCAN, and a calculation can end in one that is up to 0.1 eV per atom above the lowest, with another gap and another ranking of the magnetic orders. In our tests, r²SCAN's volumes for metals with moments on uranium ran from 4% too small to 7% too large.", "The moments on uranium are the spins alone, without the orbital moment, which opposes the spin and is usually as large or larger. The real moments on uranium, and their order, may be quite different, and in many such metals they vanish.", "DFT can miss strong correlation in the 5f bands of uranium, so the real states at the Fermi level may be quite different.", "r²SCAN can give a metal moments that are too large, or that the real one lacks, and can choose the wrong order."], "structure": {"cell": {"a": 4.323, "c": 6.767}, "sites": [["U", "1a", 0, 0, 0], ["Ir", "1b", 0, 0, 0.5], ["Ga", "1c", 0.5, 0.5, 0], ["Ga", "4i", 0, 0.5, 0.3015]], "relaxed_in": "r²SCAN", "starting_structure": "a measured one from the Crystallography Open Database"}, "values": {"is_altermagnet": false, "largest_spin_moment_within_a_sphere_μB": 2.21}, "ground_state": {"method": "r²SCAN", "program": "dft", "energy_above_hull_meV_per_atom": 0, "magnetic_order": "antiferromagnetic"}, "notes_on_the_results": {"notes": ["It isn't an altermagnet, since a translation takes one spin's atoms to the other's, which makes the two spins' bands the same at every k-point. None of the orders that were searched is one."]}}